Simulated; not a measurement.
{"title": "Zn dissolved in TiC", "series": ["Guests in TiC, between the sites", "Guests in TiC, on the C site", "Guests in TiC, on the Ti site", "Zn in conducting carbides, between the sites", "Zn in conducting carbides, on a metal's site", "Zn in conducting carbides, on a non-metal's site"], "method": "Plane-wave PAW DFT in our DFT code, in a neutral periodic cell of the ideal crystal, of fixed size, at 0 K, with no zero-point energy or spin–orbit coupling. The learned potential PET-OMat-S 1.0 proposed starting structures, and gives none of the values. r²SCAN relaxed them with quicker settings: a 2×2×2 k-mesh, a smearing of 0.2 eV, coarser grids, larger cores for a host's late metals, and plane waves that fade out around 390 eV. r²SCAN's energies are single points at those structures, on a 6×6×6 mesh (interpolated from a coarser one) with that cutoff at 390 eV and a search for lower electronic and magnetic states, and are extrapolated from a smearing of 0.1 eV to none. PBEsol, RPBE and optB86b-vdW gave single points on the coarse mesh, with spin only where r²SCAN has moments and with those structures stretched to each one's own lattice, and take r²SCAN's correction for the mesh.", "definitions": "A solution energy is that of putting one guest atom in the crystal, and is positive where that costs energy. The guest comes from hexagonal close-packed Zn. A removed host atom goes to a reservoir at either of two limits. Each is where the host meets that pure element (hexagonal close-packed Ti; diamond) or, if that comes first, where the other element's vacancies cost nothing. Each method has its own limits, which are named as in r²SCAN. These are outer bounds, which ignore antisites, the host's other compounds and any that the guest would form. A relaxation volume is by how much the defect would swell a free crystal, from the cell's pressure. The strain energy is roughly what that swelling would take off the solution energy, and hasn't been taken off. A route's highest saddle includes the making of any vacancy, and so is its activation energy in equilibrium, along its easiest direction. Routes and sites that aren't listed aren't compared, and may be lower.", "known_errors": "These solution energies haven't been checked against measurements. Interstitials' barriers in compounds haven't been checked against measurements. In compounds, activation energies were on average 51% off the measured ones, and 9 of 10 were too high. That misses our mark for the values. In tests, a final mesh 1.6 times as dense moved 9 solution energies by 0.03 eV on average (0.9% of their size, and 0.06 eV at most). Cells of twice the size moved 15 solution energies by 0.05 eV on average (1.4% of their size, and 0.19 eV at most). VASP in our DFT code's place moved 9 solution energies by 0.01 eV on average (0.3% of their size, and 0.03 eV at most).", "host": {"name": "TiC", "structure": "rock salt", "space_group": "Fm-3m (225)", "r²SCAN lattice constants, Å": [4.328, 4.328, 4.328], "r²SCAN bulk modulus, GPa": 263, "supercell": "128 sites, at least 12.24 Å from their images", "formation energy, eV per atom": {"r²SCAN": -1.04, "PBEsol": -0.93, "RPBE": -0.88, "optB86b-vdW": -0.97}, "r²SCAN mean Bader charges, e": {"Ti": 1.79, "C": -1.79}, "r²SCAN chemical potentials, in eV from the pure elements'": {"Ti-rich (where C vacancies cost nothing)": {"Ti": -1.29, "C": -0.8}, "C-rich": {"Ti": -2.09, "C": 0.0}}}, "sites": {"on the Ti site": {"solution energy, eV": {"against pure Ti": {"r²SCAN": 6.42, "PBEsol": 6.43, "RPBE": 6.12, "optB86b-vdW": 6.34}, "Ti-rich (where C vacancies cost nothing)": {"r²SCAN": 5.13, "PBEsol": 5.25, "RPBE": 4.86, "optB86b-vdW": 5.26}, "C-rich": {"r²SCAN": 4.33, "PBEsol": 4.58, "RPBE": 4.36, "optB86b-vdW": 4.4}}, "agreement": "r²SCAN, PBEsol, RPBE and optB86b-vdW put its value against pure Ti from 6.12 to 6.43 eV, a spread of 5% of r²SCAN's value.", "in r²SCAN": {"guest's nearest atoms' distances, Å": {"C": [2.23, 2.23, 2.23, 2.23, 2.23, 2.23]}, "guest's Bader charge, e": 1.03, "guest's Bader volume, Å³": 8.9, "guest's moment, μB": 0.0, "relaxation volume, Å³": 1.8, "those distances in the perfect crystal, Å": {"C": [2.16, 2.16, 2.16, 2.16, 2.16, 2.16]}, "guest's distance from the site, Å": 0.0, "largest move of a host atom, Å": 0.07, "strain energy of the fixed cell, eV": 0.0, "atoms around the guest (x y z from it, Å)": "C 0.00 2.23 0.00; C -2.23 0.00 0.00; C 0.00 -2.23 0.00; C 2.23 0.00 0.00; C 0.00 0.00 -2.23; C 0.00 0.00 2.23; Ti 2.15 2.15 0.00; Ti 0.00 2.15 2.15; Ti -2.15 0.00 -2.15; Ti -2.15 -2.15 0.00; Ti 0.00 -2.15 -2.15; Ti 2.15 0.00 2.15; Ti -2.15 2.15 0.00; Ti 0.00 2.15 -2.15; Ti 2.15 -2.15 0.00; Ti 2.15 0.00 -2.15; Ti -2.15 0.00 2.15; Ti 0.00 -2.15 2.15"}}, "on the C site": {"solution energy, eV": {"against pure C": {"r²SCAN": 3.6, "PBEsol": 3.31, "RPBE": 3.3, "optB86b-vdW": 3.36}, "Ti-rich (where C vacancies cost nothing)": {"r²SCAN": 2.79, "PBEsol": 2.64, "RPBE": 2.8, "optB86b-vdW": 2.5}, "C-rich": {"r²SCAN": 3.6, "PBEsol": 3.31, "RPBE": 3.3, "optB86b-vdW": 3.36}}, "agreement": "r²SCAN, PBEsol, RPBE and optB86b-vdW put its value against pure C from 3.30 to 3.60 eV, a spread of 8% of r²SCAN's value.", "in r²SCAN": {"guest's nearest atoms' distances, Å": {"Ti": [2.39, 2.39, 2.39, 2.39, 2.39, 2.39], "C": [3.06, 3.06, 3.06, 3.06, 3.06, 3.06, 3.06, 3.06, 3.06, 3.06, 3.06, 3.06]}, "guest's Bader charge, e": -0.44, "guest's Bader volume, Å³": 14.3, "guest's moment, μB": 0.0, "relaxation volume, Å³": 11.0, "those distances in the perfect crystal, Å": {"Ti": [2.16, 2.16, 2.16, 2.16, 2.16, 2.16]}, "guest's distance from the site, Å": 0.0, "largest move of a host atom, Å": 0.23, "strain energy of the fixed cell, eV": 0.08, "atoms around the guest (x y z from it, Å)": "Ti -2.39 0.00 0.00; Ti 0.00 0.00 -2.39; Ti 2.39 0.00 0.00; Ti 0.00 0.00 2.39; Ti 0.00 -2.39 0.00; Ti 0.00 2.39 0.00; C -2.16 0.00 -2.16; C -2.16 -2.16 0.00; C 0.00 -2.16 -2.16; C 0.00 2.16 2.16; C 2.16 2.16 0.00; C 2.16 0.00 2.16; C 0.00 2.16 -2.16; C -2.16 0.00 2.16; C -2.16 2.16 0.00; C 0.00 -2.16 2.16; C 2.16 0.00 -2.16; C 2.16 -2.16 0.00"}}, "added, as an interstitial": {"solution energy, eV": {"r²SCAN": 6.06, "PBEsol": 5.64, "RPBE": 5.64, "optB86b-vdW": 5.82}, "agreement": "r²SCAN, PBEsol, RPBE and optB86b-vdW put it from 5.64 to 6.06 eV, a spread of 7% of r²SCAN's value.", "in r²SCAN": {"form": "The guest is on a site of C, 0.06 Å from its centre. An atom of C (2.0 Å from the guest) lies off the sites, 1.49 Å from an atom of C.", "guest's nearest atoms' distances, Å": {"C": [2.04], "Ti": [2.37, 2.37, 2.4, 2.41, 2.41, 2.47]}, "guest's Bader charge, e": -0.27, "guest's Bader volume, Å³": 13.2, "guest's moment, μB": 0.0, "relaxation volume, Å³": 17.7, "atoms around the guest (x y z from it, Å)": "C 1.04 -1.42 -1.04; Ti -2.37 0.05 -0.01; Ti 0.01 0.04 2.37; Ti 0.03 2.40 -0.03; Ti 2.41 0.10 -0.07; Ti 0.07 0.10 -2.41; Ti -0.17 -2.45 0.17; C 0.17 -2.08 -2.04; C 2.05 -2.08 -0.16; C -2.11 0.04 -2.18; C 2.18 0.04 2.11; C -2.15 0.04 2.15; C -2.18 -2.14 -0.01; C 0.01 -2.14 2.19; C 0.02 2.21 2.14; C -2.14 2.21 -0.02; C 2.20 2.21 -0.04; C 0.04 2.21 -2.20; C 2.29 0.10 -2.29", "strain energy of the fixed cell, eV": 0.2}}}, "compared": {"Ti-rich (where C vacancies cost nothing)": {"lowest of these sites": {"r²SCAN": "C site", "PBEsol": "C site", "RPBE": "C site", "optB86b-vdW": "C site"}, "each route's highest saddle over the guest on its lowest site, or in a pair with a vacancy where that lies lower, eV": {"as an interstitial": {"r²SCAN": 5.77, "PBEsol": 6.08, "RPBE": 5.69, "optB86b-vdW": 6.15}, "by C vacancies": {"r²SCAN": 2.86, "PBEsol": 2.81, "RPBE": 2.62, "optB86b-vdW": 2.86}}, "such a pair's depth under the lowest site, with its vacancy paid for and with no clusters, eV": {"on C sites": {"r²SCAN": 0.1, "PBEsol": 0.1, "RPBE": 0.1, "optB86b-vdW": 0.1}}, "lowest of these routes": {"r²SCAN": "by C vacancies", "PBEsol": "by C vacancies", "RPBE": "by C vacancies", "optB86b-vdW": "by C vacancies"}}, "C-rich": {"lowest of these sites": {"r²SCAN": "C site", "PBEsol": "C site", "RPBE": "C site", "optB86b-vdW": "C site"}, "each route's highest saddle over the guest on its lowest site, eV": {"as an interstitial": {"r²SCAN": 4.87, "PBEsol": 5.32, "RPBE": 5.08, "optB86b-vdW": 5.19}, "by C vacancies": {"r²SCAN": 3.56, "PBEsol": 3.38, "RPBE": 3.01, "optB86b-vdW": 3.62}}, "lowest of these routes": {"r²SCAN": "by C vacancies", "PBEsol": "by C vacancies", "RPBE": "by C vacancies", "optB86b-vdW": "by C vacancies"}}}, "run_times": ["r²SCAN relaxation of the perfect supercell, in our DFT code (128 atoms): 61 s on 16 vCPUs (AMD EPYC).", "r²SCAN single points at the full cutoff, on the fine mesh with a search for lower electronic states, and on the coarse mesh, in our DFT code, 6 runs (128 to 129 atoms): 297 to 652 s each on 32 vCPUs (AMD EPYC, Intel Xeon).", "single points in PBEsol, RPBE, optB86b-vdW, in our DFT code, 4 runs (128 to 129 atoms): 114 to 734 s each on 8 vCPUs (AMD EPYC, Intel Xeon).", "relaxations of a reference crystal or molecule in each functional, in our DFT code, 8 runs (2 to 8 atoms): 4 to 12 s each on 8 vCPUs (AMD EPYC).", "a search for single sites' forms with the learned potential PET-OMat-S 1.0, which only proposes structures, 2 runs (128 atoms): 96 to 153 s each on 4 vCPUs (AMD EPYC).", "r²SCAN relaxations of one site, in our DFT code, 2 runs (128 atoms): 86 to 153 s each on 8 vCPUs (AMD EPYC).", "a search for forms and paths with the learned potential PET-OMat-S 1.0, which only proposes structures (129 atoms): 1,563 s on 8 vCPUs (AMD EPYC).", "a stretch of the search for the lowest path, which is many r²SCAN relaxations and elastic bands, in our DFT code (129 atoms): 1,851 s on 16 vCPUs (AMD EPYC)."]}